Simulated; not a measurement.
{"film": "amorphous In–Zn oxide (In:Zn = 1:3)", "defect": "one added H", "method": "Plane-wave PAW DFT in VASP 6.6.1, with the potentials In_d, Ga_d_GW, Zn, O and H, at 450 eV, in a periodic amorphous cell of about 72 metal atoms, made self-consistent at the one k-point (¼, ¼, ¼). Each run begins with a rough one in PBEsol, which in a charged cell gives a BRMIX warning, as it starts from neutral atoms. Every run is a single point at a structure that r²SCAN relaxed in our DFT code, in a cell that a learned potential had quenched. A defect's structure is a minimum from a search about one site. It needn't be the lowest there, nor its charge the stable one. The cell has one defect for about 100 O, and a uniform background cancels any charge. Its O are matched to the perfect film's by the least movement, which also names any vacant site, and a distance from the defect is from the nearest of that site and its H. The O K edge is the absorption of X-rays by one O's 1s electron, in the dipole approximation, as the mean of three polarisations. The cell is made self-consistent, without spin, with a whole 1s electron or half of one taken from that O and from the cell, in the meta-GGA r²SCAN or LAK. With that density held, the empty levels are found at four special k-points. A line's energy is its level, plus the cost in total energy of the whole hole in the same functional, plus one constant for each method, which puts crystalline ZnO's highest peak at 537.6 eV, the median of seven published spectra, which span 1.1 eV. Lines are Gaussians, 1 eV wide at half height, and there are no vibrations or excitations of a second electron. Everything is for 528 to 548 eV. The edge is where the cross-section first reaches 0.25 Mb, the mean energy is weighted by it, and a peak is a maximum that stands out by 3% of the highest. An initial-state shift is the depth of r²SCAN's 1s level with no hole, less the mean in the perfect cell. For that, the levels of the half of the atoms that lie furthest from the defect are aligned with the perfect cell's. The O is the hydroxyl's, or at a vacancy the one within 4 Å whose level the vacancy changes most, up or down. It's compared with the O at the same site of the perfect film. A film's spectrum would be the mean over all its O. The initial-state shifts aren't corrected for the charged defect's periodic images or background. In, Ga and Zn count as bonded to O within 2.65, 2.35 and 2.5 Å, and to H within 2.45, 2.2 and 2.25, and H to O within 1.3.", "film's_making": "The film is modelled by 7 cubic, periodic and stoichiometric cells of 153 atoms, with no surface and no hydrogen of their own. A learned potential cooled each from a melt, at 30 K/ps from 1,900 to 700 K, at no pressure. Most compositions were cooled more slowly, but those like this one then tend to crystallise. 3 more of this film's cells were dropped for beginning to crystallise. r²SCAN relaxed the cells to zero pressure, though a cube keeps a shear stress of about 1 GPa, and aged them: it put a vacancy (neutral, and +2) or a proton at each O, or a hydride beside each metal atom, relaxed, undid that and relaxed again, and kept any form that was over 0.04 eV lower with no O–O or metal–metal bond. A wider search can still find lower ones. A sputtered or ALD film isn't made so, and its structure may differ.", "known_errors": "At three sites in r²SCAN with a whole hole, a 3×3×3 mesh in place of the four k-points changed the cross-section by 1% on average, and moved the edge and peaks by at most 0.1 eV, though a faint peak can come or go. No larger cell was tried, and no second code has repeated a spectrum.", "lab_check": "Six measured peaks of crystalline β-Ga₂O₃, In₂O₃ and Mg(OH)₂ were compared with our nearest ones. On the scale that we had fixed beforehand, from the highest peaks of ZnO and MgO, r²SCAN's with a whole hole were 1.0 eV off on average, or 30% of the peaks' spacing, which misses our bar of 15%. That matched different peaks of MgO, so after seeing the spectra we set the scale here on ZnO alone. On it the miss is 0.5 eV (15%) with a whole hole in either functional, which is no fresh test. Half a hole does as well on the oxides, but gives no separate first peak in the hydroxide. The heights weren't checked, and we found no measured spectrum of a film like these or of a defect.", "series": "O K edges: added H atoms in amorphous In–Zn oxide (In:Zn = 1:3)", "cell": {"name": "cell 7, site 83", "atoms_with_no_defect": "In18 Zn54 O81", "side_Å": 12.42, "film's_density_g/cm³": 6.03}, "charge": "+1", "hydrogen_is": "a hydroxyl", "atoms_within_4_Å_of_the_defect_or_described_below,_by_their_numbers_in_this_cell,_xyz_in_Å": "H 153: 0.00 0.00 0.00; O 76: -0.91 -0.30 -0.16; Zn 41: -1.14 0.00 -2.09; Zn 31: -2.01 0.85 1.17; Zn 23: 0.21 -0.62 2.58; O 142: -0.55 1.16 2.37; In 0: -1.18 -2.54 0.08; O 83: 0.83 -2.74 -0.48; O 104: 2.04 -0.75 1.99; Zn 33: 2.35 -1.90 0.40; O 148: -0.77 1.88 -2.49; O 84: 1.02 3.15 0.05; Zn 59: 0.58 2.69 1.86; O 94: -0.83 -2.42 2.12; O 130: -0.01 -1.09 -3.16; Zn 66: 1.57 -1.89 -2.29; O 137: -2.28 2.62 0.43; O 77: 3.04 -1.22 -1.24; Zn 69: 3.25 0.74 1.95; O 127: -3.18 -2.16 -0.41; O 133: -3.33 -0.40 1.93; Zn 30: 1.05 2.48 -2.78; O 85: 2.76 1.78 -2.16; Zn 34: -1.96 3.08 -1.54; Zn 62: 2.84 2.76 -0.34", "O": "atom 76", "is": "a hydroxyl's O", "neighbours_(and_how_many_O_each_metal_has)": "Zn at 1.97 Å (4 O), Zn at 2.07 Å (4 O), In at 2.27 Å (5 O); H at 0.969 Å", "from_the_defect_Å": 0.97, "in_the_perfect_film": "Zn at 1.90 Å (4 O), Zn at 1.94 Å (4 O), In at 2.11 Å (5 O), Zn at 2.44 Å (5 O)", "moved_from_there_Å": 0.21, "initial-state_shift_in_r²SCAN_eV": 1.66, "of_which_the_change_from_the_perfect_film_eV": 1.91, "absorption_in_the_perfect_film": {"cross-section_in_Mb_at_every_0.5_eV_from_528_eV": {"r²SCAN, whole hole": "0.00 0.00 0.00 0.00 0.01 0.04 0.10 0.19 0.35 0.63 0.91 0.93 0.77 0.70 0.76 0.84 0.89 0.89 0.78 0.74 0.76 0.73 0.63 0.51 0.43 0.39 0.40 0.38 0.38 0.41 0.41 0.40 0.38 0.36 0.33 0.33 0.32 0.33 0.34 0.35 0.36", "r²SCAN, half a hole": "0.00 0.00 0.00 0.01 0.04 0.08 0.14 0.22 0.38 0.65 0.86 0.84 0.77 0.80 0.83 0.87 0.97 0.98 0.96 1.02 1.00 0.94 0.81 0.65 0.55 0.54 0.50 0.49 0.52 0.52 0.50 0.49 0.46 0.42 0.38 0.36 0.37 0.37 0.38 0.39 0.38", "LAK, whole hole": "0.00 0.00 0.00 0.00 0.01 0.04 0.11 0.21 0.38 0.68 0.93 0.91 0.75 0.68 0.74 0.81 0.86 0.85 0.75 0.70 0.71 0.68 0.59 0.48 0.41 0.38 0.39 0.37 0.37 0.40 0.40 0.38 0.37 0.35 0.33 0.32 0.32 0.33 0.34 0.34 0.35"}, "peaks_in_eV_(and_Mb)": {"r²SCAN, whole hole": "533.2 (0.96), 536.2 (0.91), 542.6 (0.42)", "r²SCAN, half a hole": "533.1 (0.88), 536.2 (0.99), 537.6 (1.03), 542.1 (0.53)", "LAK, whole hole": "533.2 (0.96), 536.2 (0.87), 542.7 (0.41)"}, "edge_eV": {"r²SCAN, whole hole": 531.73, "r²SCAN, half a hole": 531.63, "LAK, whole hole": 531.66}, "mean_energy_eV": {"r²SCAN, whole hole": 538.33, "r²SCAN, half a hole": 538.51, "LAK, whole hole": 538.29}}, "absorption_with_the_defect": {"cross-section_in_Mb_at_every_0.5_eV_from_528_eV": {"r²SCAN, whole hole": "0.00 0.00 0.00 0.00 0.00 0.00 0.00 0.00 0.00 0.02 0.11 0.28 0.55 0.83 1.07 1.33 1.35 1.09 0.84 0.85 0.96 1.00 0.93 0.77 0.68 0.69 0.62 0.53 0.48 0.45 0.47 0.48 0.45 0.46 0.49 0.45 0.38 0.35 0.34 0.36 0.37", "r²SCAN, half a hole": "0.00 0.00 0.00 0.00 0.00 0.00 0.00 0.00 0.00 0.01 0.05 0.12 0.25 0.43 0.69 0.98 1.14 1.11 1.01 1.00 1.06 1.18 1.14 1.01 1.03 0.98 0.85 0.71 0.59 0.58 0.60 0.57 0.56 0.64 0.64 0.54 0.48 0.43 0.42 0.44 0.42", "LAK, whole hole": "0.00 0.00 0.00 0.00 0.00 0.00 0.00 0.00 0.00 0.04 0.19 0.41 0.65 0.84 0.99 1.22 1.29 1.06 0.80 0.77 0.92 0.99 0.94 0.77 0.64 0.64 0.60 0.52 0.47 0.44 0.45 0.47 0.45 0.44 0.46 0.45 0.38 0.34 0.33 0.35 0.36"}, "peaks_in_eV_(and_Mb)": {"r²SCAN, whole hole": "535.8 (1.38), 538.5 (1.00), 545.0 (0.50)", "r²SCAN, half a hole": "536.1 (1.15), 538.6 (1.19), 544.7 (0.66)", "LAK, whole hole": "535.8 (1.30), 538.5 (0.99)"}, "edge_eV": {"r²SCAN, whole hole": 533.43, "r²SCAN, half a hole": 534.01, "LAK, whole hole": 533.14}, "mean_energy_eV": {"r²SCAN, whole hole": 539.32, "r²SCAN, half a hole": 540.07, "LAK, whole hole": 539.24}}, "change_from_the_perfect_film_eV": {"edge": {"r²SCAN, whole hole": 1.7, "r²SCAN, half a hole": 2.39, "LAK, whole hole": 1.48}, "mean energy": {"r²SCAN, whole hole": 0.98, "r²SCAN, half a hole": 1.56, "LAK, whole hole": 0.95}}, "run_times": ["r²SCAN ground state, with core levels and field gradients, in VASP, 2 runs (153 to 154 atoms): 355 to 453 s each on 16 vCPUs (AMD EPYC, Intel Xeon).", "r²SCAN single point with a core hole, and its absorption at that density, in VASP, 2 runs (153 to 154 atoms): 1,426 to 1,720 s each on 16 vCPUs (Intel Xeon).", "r²SCAN single point with half a core hole, and its absorption at that density, in VASP, 2 runs (153 to 154 atoms): 1,023 to 1,281 s each on 16 vCPUs (AMD EPYC, Intel Xeon).", "LAK single point with a core hole, and its absorption at that density, in VASP, 2 runs (153 to 154 atoms): 1,661 to 1,792 s each on 16 vCPUs (AMD EPYC, Intel Xeon).", "LAK ground state, with core levels and field gradients, in VASP, 2 runs (153 to 154 atoms): 480 to 696 s each on 16 vCPUs (AMD EPYC, Intel Xeon)."]}